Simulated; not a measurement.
{"formula": "LiCoO2", "space_group": "R-3m", "property": "the elastic constants, and the bulk, shear and Young's moduli", "method": {"name": "small strains, starting from the crystal as relaxed in vdW-DF2", "program": "VASP 6.6.1", "run_in": "vdW-DF2", "as_run": ["VASP strained the relaxed crystal, in vdW-DF2."], "by_quantity": ["bulk modulus: vdW-DF2, Hill's mean"], "in_general": "The cell is strained slightly along each independent direction, its atoms are relaxed, and the elastic constants are read from the stresses, in the ground state's own method and magnetic order. The moduli are Hill's means for a dense polycrystal at 0 K. They say how a perfect crystal gives at first, and nothing of when it yields or breaks. Our DFT code, VASP or ABINIT gives the forces and stresses, and our own scripts fit the constants to them. Outside our DFT code they also relax the atoms, and they correct VASP's stress for its cutoff."}, "notes": ["VASP strained the relaxed crystal, in vdW-DF2."], "structure": {"cell": {"a": 2.903, "c": 14.229}, "sites": [["Li", "3a", 0, 0, 0], ["Co", "3b", 0, 0, 0.5], ["O", "6c", 0, 0, 0.2401]], "relaxed_in": "vdW-DF2", "starting_structure": "a measured one from the Crystallography Open Database"}, "values": {"bulk_modulus_in_GPa": 135, "shear_modulus_in_GPa": 77, "Young's_modulus_in_GPa": 193}, "notes_on_the_results": {"notes": ["Elastic constants in GPa (atoms relaxed under strains of about 1%, x along a and y in the plane of a and b): C₁₁ = 323, C₁₂ = 88.8, C₁₃ = 55.1, C₃₃ = 209, C₄₄ = 45.3, C₁₄ = −13.1.", "A polycrystal, by Hill's mean: bulk modulus 135 GPa, shear modulus 76.5 GPa, Young's modulus 193 GPa, Poisson's ratio 0.26."]}, "run_times": {"this_calculation": ["The learned potential PET-OMat, finite-difference Hessian to precondition DFT's relaxation, 4 runs (4 atoms): 9 s each on 4 vCPUs (AMD EPYC), summing to 36 s.", "VASP, vdW-DF2 relaxation in a fixed cell for the elastic constants, 4 runs (4 atoms, 500 k-points): from 50 s (2 steps) to 82 s (3 steps) on 16 vCPUs, summing to 4.3 min.", "Together these used 71 vCPU-minutes."]}}